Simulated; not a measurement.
{"film": "amorphous In–Ga–Zn oxide (In:Ga:Zn = 1:3:2)", "defect": "an oxygen vacancy", "method": "Plane-wave PAW DFT in VASP 6.6.1, with the potentials In_d, Ga_d_GW, Zn, O and H, at 450 eV, in a periodic amorphous cell of about 72 metal atoms, made self-consistent at the one k-point (¼, ¼, ¼). Each run begins with a rough one in PBEsol, which in a charged cell gives a BRMIX warning, as it starts from neutral atoms. Every run is a single point at a structure that r²SCAN relaxed in our DFT code, in a cell that a learned potential had quenched. A defect's structure is a minimum from a search about one site. It needn't be the lowest there, nor its charge the stable one. The cell has one defect for about 100 O, and a uniform background cancels any charge. Its O are matched to the perfect film's by the least movement, which also names any vacant site, and a distance from the defect is from the nearest of that site and its H. r²SCAN and LAK are meta-GGAs, and HSE06 is a screened hybrid. A hyperfine coupling, as ESR or ENDOR sees it, is between the cell's one unpaired electron and a nucleus, with the atoms at rest, scalar relativity and no spin–orbit coupling. It has an isotropic (Fermi contact) part and a dipolar one, and its principal values include both. The core's polarisation is included for O, and left out for the metals. The nuclear g-factors are 5.586 for ¹H, −0.758 for ¹⁷O, 1.231 for ¹¹⁵In, 1.344 for ⁶⁹Ga and 0.350 for ⁶⁷Zn, from PySCF's table. An atom's spin is that within its own sphere, so the atoms' spins add up to less than one, and H's small sphere holds only about 37% of a neutral H atom's. The spread is the share of the atoms over which the spin lies, by the participation ratio of their spins' sizes. The pattern's standard deviation is that in field of all the ESR lines together, resolved splittings included, from the couplings of all the cell's In, Ga and H, taken as those isotopes, over all directions, at a g of 2 and in a much greater field. It isn't one line's width, and where one nucleus gives most of it, ESR may see separate lines. In, Ga and Zn count as bonded to O within 2.65, 2.35 and 2.5 Å, and to H within 2.45, 2.2 and 2.25, and H to O within 1.3.", "film's_making": "The film is modelled by 8 cubic, periodic and stoichiometric cells of 168 atoms, with no surface and no hydrogen of their own. A learned potential cooled each from a melt, at 10 K/ps from 1,900 to 700 K, at no pressure. r²SCAN relaxed the cells to zero pressure, though a cube keeps a shear stress of about 1 GPa, and aged them: it put a vacancy (neutral, and +2) or a proton at each O, or a hydride beside each metal atom, relaxed, undid that and relaxed again, and kept any form that was over 0.04 eV lower with no O–O or metal–metal bond. A wider search can still find lower ones. A sputtered or ALD film isn't made so, and its structure may differ.", "known_errors": "Such a form is almost never the stable one, and many sites have none. Of about 2,100, 99% lay over the mean of the two neighbouring charges in HSE06, and a neutral H atom by 1.7 to 3.2 eV. In eight small radicals in r²SCAN, each element's largest principal values were on average within 3% of those of PySCF with all electrons. In another, whose spin lies in a p orbital of O, r²SCAN's isotropic part there was 50% too large, and HSE06's 4%. At a Zn with spin in its d shell, the core's term that is left out can exceed the isotropic coupling. In six defects' cells in r²SCAN, four k-points moved the largest isotropic coupling by at most 3%, though in three the gap closed, so a larger cell, which wasn't tried, might not hold the electron so. LAK's and HSE06's values are at r²SCAN's structure, and would differ at their own. No second code has repeated a film.", "lab_check": "Against the largest principal values at ten nuclei, of interstitial Zn in ZnSe, H in CaF₂, muonium in MgO and the radicals ZnH, GaO and InO, HSE06's median miss was 5%, with eight within 30%, which passes our bars of 15% and three quarters. r²SCAN's was 5%, and LAK's 6%. But the only Ga and In among them, in GaO and InO, were 46 and 68% too small in HSE06, 30 and 44% in r²SCAN, and 10 and 12% in LAK. We found no measured coupling of a vacancy, or in a film.", "series": "Hyperfine couplings: oxygen vacancies in amorphous In–Ga–Zn oxide (In:Ga:Zn = 1:3:2)", "cell": {"name": "cell 4, site 157", "atoms_with_no_defect": "In12 Ga36 Zn24 O96", "side_Å": 12.92, "film's_density_g/cm³": 5.48}, "charge": "+1", "metals_about_the_vacant_site_in_the_perfect_film": "Ga3", "atoms_within_4_Å_of_the_defect_or_described_below,_by_their_numbers_in_this_cell,_xyz_in_Å": "the vacant site: 0.00 0.00 0.00; Ga 34: -0.79 1.13 -1.00; Ga 13: -0.33 -1.79 -0.28; O 99: -0.86 1.53 0.77; Ga 45: 0.63 0.70 1.67; O 157: 2.16 -0.28 1.18; O 164: -2.04 0.27 -2.08; O 153: -0.46 -2.02 -2.09; O 119: -1.69 -2.35 0.78; O 94: 1.13 -2.81 0.24; O 115: -0.32 -0.08 3.04; O 111: 0.16 2.39 -1.93; O 155: 1.73 2.23 1.79; Zn 49: 2.89 -1.94 0.45; Zn 57: -1.39 -1.79 2.70; Ga 31: -0.93 -0.84 -3.41; Zn 63: -2.11 2.78 1.92; In 10: -2.37 -4.42 0.23; Zn 53: -0.18 -3.80 -2.68", "electrons": "one more than O²⁻, OH⁻, H⁻ and H₂ need", "spin's_spread": {"r²SCAN": 0.051, "LAK": 0.053, "HSE06": 0.045}, "atom_with_the_most_spin_in_its_sphere": {"r²SCAN": "Ga 13", "LAK": "Ga 13", "HSE06": "Ga 13"}, "nuclei,_which_are_any_H_and_the_atoms_with_the_most_spin_or_contact_density": [{"nucleus": "⁶⁹Ga of atom 13", "neighbours": "O at 1.82, 1.83 and 1.86 Å; nearest metal Ga at 3.03 Å", "from_the_defect_Å": 1.84, "in_the_perfect_film": "O at 1.83, 1.83, 1.87 and 1.87 Å; nearest metal Ga at 3.00 Å", "moved_from_there_Å": 0.03, "spin_in_s,_p_and_d": {"r²SCAN": "0.055 0.088 0.010", "LAK": "0.054 0.085 0.010", "HSE06": "0.056 0.091 0.012"}, "isotropic_coupling_MHz": {"r²SCAN": 1027, "LAK": 1031, "HSE06": 1034}, "principal_values_MHz": {"r²SCAN": [967, 969, 1145], "LAK": [968, 969, 1156], "HSE06": [973, 974, 1155]}}, {"nucleus": "⁶⁹Ga of atom 34", "neighbours": "O at 1.82, 1.84 and 1.86 Å; nearest metal Ga at 3.04 Å", "from_the_defect_Å": 1.7, "in_the_perfect_film": "O at 1.80, 1.87, 1.87 and 1.89 Å; nearest metal Ga at 3.05 Å", "moved_from_there_Å": 0.31, "spin_in_s,_p_and_d": {"r²SCAN": "0.030 0.045 0.014", "LAK": "0.027 0.041 0.013", "HSE06": "0.030 0.047 0.015"}, "isotropic_coupling_MHz": {"r²SCAN": 579, "LAK": 533, "HSE06": 566}, "principal_values_MHz": {"r²SCAN": [542, 546, 649], "LAK": [494, 497, 609], "HSE06": [528, 531, 638]}}, {"nucleus": "¹⁷O of atom 99", "neighbours_(and_how_many_O_each_metal_has)": "Ga at 1.82 Å (3 O), Ga at 1.93 Å (4 O), Zn at 2.11 Å (4 O)", "from_the_defect_Å": 1.92, "in_the_perfect_film": "Ga at 1.80 Å (4 O), Zn at 1.96 Å (4 O), Zn at 2.00 Å (4 O)", "moved_from_there_Å": 1.54, "spin_in_s,_p_and_d": {"r²SCAN": "0.007 0.080 0.000", "LAK": "0.007 0.084 0.000", "HSE06": "0.007 0.077 0.000"}, "isotropic_coupling_MHz": {"r²SCAN": -58.6, "LAK": -61.2, "HSE06": -58.8}, "principal_values_MHz": {"r²SCAN": [-41.9, -42.8, -91.0], "LAK": [-45.1, -46.1, -92.5], "HSE06": [-42.2, -43.1, -91.0]}}, {"nucleus": "¹⁷O of atom 153", "neighbours_(and_how_many_O_each_metal_has)": "Ga at 1.83 Å (5 O), Ga at 1.83 Å (3 O), Zn at 1.90 Å (4 O)", "from_the_defect_Å": 2.94, "in_the_perfect_film": "Ga at 1.83 Å (4 O), Ga at 1.83 Å (5 O), Zn at 1.89 Å (4 O)", "moved_from_there_Å": 0.02, "spin_in_s,_p_and_d": {"r²SCAN": "0.006 0.050 0.000", "LAK": "0.006 0.053 0.000", "HSE06": "0.006 0.047 0.000"}, "isotropic_coupling_MHz": {"r²SCAN": -49.9, "LAK": -52.1, "HSE06": -50.2}, "principal_values_MHz": {"r²SCAN": [-39.4, -39.7, -70.7], "LAK": [-41.7, -42.0, -72.6], "HSE06": [-39.9, -40.3, -70.2]}}, {"nucleus": "⁶⁷Zn of atom 53", "neighbours": "O at 1.90, 1.94, 2.00 and 2.03 Å; nearest metal Ga at 2.87 Å", "from_the_defect_Å": 4.66, "in_the_perfect_film": "O at 1.89, 1.94, 2.01 and 2.02 Å; nearest metal Ga at 2.88 Å", "moved_from_there_Å": 0.01, "spin_in_s,_p_and_d": {"r²SCAN": "0.004 0.003 0.002", "LAK": "0.004 0.003 0.002", "HSE06": "0.004 0.003 0.002"}, "isotropic_coupling_MHz": {"r²SCAN": 18.1, "LAK": 16.6, "HSE06": 16.6}, "principal_values_MHz": {"r²SCAN": [17.0, 17.6, 19.8], "LAK": [15.5, 16.0, 18.2], "HSE06": [15.7, 16.1, 18.0]}}, {"nucleus": "¹¹⁵In of atom 10", "neighbours": "O at 2.04, 2.08, 2.08, 2.24 and 2.25 Å; nearest metal Ga at 3.06 Å", "from_the_defect_Å": 5.02, "in_the_perfect_film": "O at 2.04, 2.09, 2.09, 2.19 and 2.27 Å; nearest metal Ga at 3.10 Å", "moved_from_there_Å": 0.02, "spin_in_s,_p_and_d": {"r²SCAN": "0.002 0.001 0.001", "LAK": "0.002 0.001 0.001", "HSE06": "0.002 0.001 0.001"}, "isotropic_coupling_MHz": {"r²SCAN": 73.1, "LAK": 60.8, "HSE06": 61.6}, "principal_values_MHz": {"r²SCAN": [70.5, 71.1, 77.7], "LAK": [58.1, 58.6, 65.8], "HSE06": [59.0, 59.5, 66.2]}}], "ESR_pattern's_standard_deviation_mT": {"whole": {"r²SCAN": 48.4, "LAK": 47.4, "HSE06": 48.1}, "without_the_nucleus_that_adds_most": {"r²SCAN": 25.4, "LAK": 23.1, "HSE06": 24.4}}, "run_times": ["r²SCAN single point with spin, and hyperfine couplings, in VASP (167 atoms): 2,201 s on 16 vCPUs (AMD EPYC).", "LAK single point with spin, and hyperfine couplings, in VASP (167 atoms): 2,347 s on 16 vCPUs (AMD EPYC).", "HSE06 single point with spin, and hyperfine couplings, in VASP (167 atoms): 3,974 s on 32 vCPUs (AMD EPYC)."]}